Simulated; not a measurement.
{"reaction": "[TiF₂(OH)₂(H₂O)₂] + e⁻ ⇌ [TiF₂(OH)₂(H₂O)₂]⁻", "what": "Reduction of Ti(IV) with 2 × fluoride, at a net charge of 0, to Ti(III), with no proton", "ligand": {"name": "fluoride", "as_a_neutral_molecule": "HF", "SMILES_without_its_movable_protons,_and_with_its_donors_numbered": "[F-:1]"}, "about": "An equilibrium in water at 25 °C and infinite dilution, of the sort that decides what wet etches, cleans and polishes dissolve and keep in solution. A complex here has one central atom, and is given in its lowest form found, with whatever number of bound waters that has. Ions and ligands are crossed to fill series, so many of these species would really precipitate, polymerise or react further, or form too slowly to be seen, and none of that is considered.", "series": ["Reduction of M(IV) with 2 × fluoride, at a net charge of 0, to M(III), with no proton", "Reduction of Ti(IV) with 2 × L, at a net charge of 0, to Ti(III), with no proton", "Reduction of Ti(IV) with n × fluoride, at a net charge of 0, to Ti(III), with no proton", "Reduction of Ti(IV) with 2 × fluoride, at a net charge of q, to Ti(III), with no proton"], "method": {"solvent": "There are two models of the water, both inside a continuum. The fuller one gives each solute 12 explicit outer waters, beyond any that are bound to its centre. The other has no outer waters. The continuum has no hydrogen bonds, and hydrates small or highly charged ions too weakly, so without outer waters a reaction that neutralises charge is often too favourable by many powers of ten.", "structures": "The learned potential OrbMol-v2, with a cheap continuum and corrections from DFT, searched the number of bound waters, the donors, the protons' places, the shape and the conformation. The lowest forms were then relaxed in B3LYP-D4 by PySCF, in C-PCM water with SMD's radii, with def2-SVP on H to F, def2-TZVP on heavier atoms (less the main groups' f functions), and diffuse functions on N, chalcogens and halogens. They were ranked by their free energy in ωB97M-V, the main method, less 8 kJ/mol for each bound water, which is our estimate of its gain from outer waters. The lowest was given outer waters, as were any close second and any likely form with one or two more bound waters, which may last only among outer ones. The lowest of those was then taken, by that method and the potential's vibrations, or by DFT's own where those were in doubt. It's used in every method. The model with no outer waters uses the form from which that cluster was begun, which needn't be its own lowest. Except under its clusters, a species is described below as it is with no outer waters.", "outer_waters": "The learned potential searched about 250 arrangements of the outer waters on that form, and B3LYP-D4 relaxed the whole of the likeliest cluster in which the solute keeps its protons and ligands. Its vibrations are from one-sided differences of DFT's forces, less the potential's estimate of their anharmonic error. A solute X has the chemical potential of X(H₂O)₁₂, less that of (H₂O)₁₂ at a twelfth of the liquid's concentration. One minimum so stands for the liquid's many arrangements. Bound waters may come off as it relaxes, which leaves more than 12 outer ones, and those further ones are subtracted at water's own chemical potential. The solute's conformation isn't searched again among the waters, so it may keep an inner hydrogen bond that they would really open. A free ligand, or an ion with only water's ligands, usually has the mean of two or three independent searches. Any CCSD(T) value with outer waters is ωB97M-V's, plus what CCSD(T) changes in the reaction without them, in which each proton is for this counted as H₃O⁺ less H₂O. There is none if a species has another form among the waters.", "free_energies": "All methods share the terms for nuclear motion: a rigid rotor with B3LYP-D4's unscaled harmonic vibrations, from differences of its forces, with Grimme's free-rotor entropy for modes under about 100 cm⁻¹. Small imaginary wavenumbers, which waters' nearly free turns often give, count as real. The terms include the spin's multiplicity and the symmetry number, which for a complex and its clusters is that of its donors on the nearest ideal polyhedron, halved if it's chiral and its ligand isn't. A linear complex has the whole molecule's, if that is larger. Other forms, conformers and orbital degeneracy aren't counted. Solutes are at 1 mol/L, and water is the pure liquid.", "stand_ins": "So it searched again, with a closed-shell element standing in for the centre, for the outer waters of [TiF₂(OH)₂(H₂O)₂], and for the forms and outer waters of [TiF₂(OH)₂(H₂O)₂]⁻. DFT relaxed both results with the real element, and the second was taken if it was clearly lower or a new form.", "energies": "Final energies are single points by PySCF, in the def2-TZVPD basis with density fitting, in SMD's continuum of water at 25 °C, with SMD18's radii for Br and I and at least 2 Å for each metal. Elements past Kr have def2's scalar-relativistic core potentials, and there is no other relativity, no spin–orbit coupling and no counterpoise correction. The second continuum is C-PCM, with 1.2 times the van der Waals radii (1.32 Å for H, and at least 2.4 Å for metals) and no surface tensions. The values in a vacuum are on the same structures. There most ions with two or more negative charges don't bind their last electrons, which only the basis holds in. Open shells are unrestricted. Several fillings of the centre's open shell were tried where its levels lie close.", "water": "With outer waters, a water molecule's chemical potential is the step from (H₂O)₁₂ to (H₂O)₁₃, by the means of about 16 searches of each. Without them, it's that of one molecule in the continuum, at 55.34 mol/L.", "protons": "With outer waters, the proton's chemical potential is calculated, as the step from (H₂O)₁₂ to H⁺(H₂O)₁₂. Without them it isn't calculated: its hydration free energy is −1112.5 kJ/mol, which Tissandier and colleagues derived from measurements (as given by Kelly, Cramer and Truhlar, J. Phys. Chem. B 111, 408).", "electrons": "The electron is at the standard hydrogen electrode, with H₂ gas at 1 bar calculated in the same method.", "properties": "Charges, spins and Wiberg's bond orders are of ωB97M-V's orbitals in SMD, in intrinsic atomic orbitals that are built on the free atoms' Hartree–Fock orbitals. The frontier levels are that calculation's too, where the lowest empty one is often a diffuse state, and the dipole is about the centre of mass.", "tests": "Of 464 species that were searched again with twice the starts, 13 came out over 14 kJ/mol lower with outer waters, which is 2.5 powers of ten in a constant, and 13 as much higher. The largest fall was 25 kJ/mol. Of 925 searches of outer waters on ions that had several, 1 ended over 25 kJ/mol above their middle one, or the lower of two. Such a stray is left out, but wouldn't be noticed in a complex with a ligand, which nearly always has only one. In 189 reactions with no outer waters, ωB97M-V/def2-QZVPPD was 2.9 kJ/mol from the main method on average (4.2% of their free energies' mean size). In 189 reactions with no outer waters, ωB97M-V by Psi4 was 0.9 kJ/mol from the main method on average (1.3% of their free energies' mean size).", "runs": "The runs below include those on rival forms, whose warnings needn't apply to the forms that are used."}, "results": [{"model": "with 12 outer waters", "equation": "[TiF₂(OH)₂(H₂O)₂] + e⁻ ⇌ [TiF₂(OH)₂(H₂O)₂]⁻", "known_error": "Against 76 potentials that were measured, or follow from measured constants, ωB97M-V's values with 12 outer waters were 0.20 V off on average (34% of their mean size), with a mean error of +0.12. The other methods' average misses were: PBE0-D3(BJ) 0.19, r²SCAN-D4 0.31, CCSD(T) 0.08 (on 12). Between like-charged cases that differ only in the ion or the ligand, the 104 changes were off by 35% of their measured mean size, and 96% of the 83 of 0.2 V or more had the right sign. Within one oxidation state, the 46 changes were off by 14% of their measured mean size, and 100% of the 35 of 0.2 V or more had the right sign. The check of ωB97M-V, whose marks were 0.3 V, 50% and 85%, was passed. For the 5 with this case's charges, the mean error was +0.05, with a standard deviation of 0.33. Too few have this ion or this ligand to give an error for those.", "scatter": "Independent searches of one solute's outer waters scatter by about 6 kJ/mol, which here is a standard deviation of about 0.08 in the value.", "standard potential against the hydrogen electrode, in V": {"ωB97M-V": -0.47, "PBE0-D3(BJ)": -0.54, "r²SCAN-D4": -1.05}, "agreement": "The 3 methods agree in sign, and span 0.58, or 123% of ωB97M-V's value. They share the structures and the model of the water, whose errors aren't in that spread."}, {"model": "with no outer waters", "equation": "[TiF₂(OH)₂(H₂O)₂] + e⁻ ⇌ [TiF₂(OH)₂(H₂O)₂]⁻", "known_error": "Against 76 potentials that were measured, or follow from measured constants, ωB97M-V's values with no outer waters were 0.47 V off on average (83% of their mean size), with a mean error of +0.43. The other methods' average misses were: PBE0-D3(BJ) 0.36, r²SCAN-D4 0.27, LC-ωPBE-D3(BJ) 0.44, CCSD(T) 0.29 (on 12). Between like-charged cases that differ only in the ion or the ligand, the 104 changes were off by 29% of their measured mean size, and 99% of the 83 of 0.2 V or more had the right sign. Within one oxidation state, the 46 changes were off by 18% of their measured mean size, and 100% of the 35 of 0.2 V or more had the right sign. The check of ωB97M-V, whose marks were 0.3 V, 50% and 85%, was missed. For the 5 with this case's charges, the mean error was +0.32, with a standard deviation of 0.23. Too few have this ion or this ligand to give an error for those.", "standard potential against the hydrogen electrode, in V": {"ωB97M-V": -0.74, "PBE0-D3(BJ)": -1.06, "r²SCAN-D4": -1.52, "LC-ωPBE-D3(BJ)": -0.82}, "agreement": "The 4 methods agree in sign, and span 0.78, or 105% of ωB97M-V's value. They share the structures and the model of the water, whose errors aren't in that spread.", "in_another_continuum": {"ωB97M-V in C-PCM": -0.88}}], "free_energy's_parts_kJ_per_mol, with H₂ as the reductant": {"ωB97M-V energy in a vacuum": 1478.8, "ωB97M-V SMD solvation": -274.0, "the protons' cited hydration": -1112.5, "B3LYP-D4 nuclear motion, with spin and symmetry": -20.5, "total with no outer waters": 71.8, "ωB97M-V change to the model with outer waters": -26.0, "total with 12 outer waters": 45.7}, "species": [{"species": "[TiF₂(OH)₂(H₂O)₂]", "spin": "singlet", "coordination_number": 6, "shape": "distorted octahedral", "opposite_each_other": ["F and F", "H₂O and OH", "H₂O and OH"], "bonds_to_the_centre": [{"donor": "F", "B3LYP-D4_lengths_Å": [1.856, 1.858], "ωB97M-V_bond_orders": [0.66, 0.66]}, {"donor": "OH", "B3LYP-D4_lengths_Å": [1.815, 1.815], "ωB97M-V_bond_orders": [1.03, 1.03]}, {"donor": "H₂O", "B3LYP-D4_lengths_Å": [2.276, 2.283], "ωB97M-V_bond_orders": [0.24, 0.23]}], "ωB97M-V_charges_e": {"Ti": 1.56, "F, on average": -0.58, "H₂O, on average": 0.14, "OH, on average": -0.34}, "most_positive_proton": {"on": "O", "ωB97M-V_charge_e": 0.431, "B3LYP-D4_bond_length_Å": 0.971}, "ωB97M-V_levels_eV": {"highest filled": -11.483, "lowest empty": 0.279}, "ωB97M-V_dipole_D": 10.34, "ωB97M-V_SMD_solvation_energy_kJ_per_mol": -127.9, "B3LYP-D4_zero_point_energy_kJ_per_mol": 202.5, "symmetry_number": 2, "searched": {"relaxations by the learned potential": 264, "constitutions ranked by DFT": 23, "forms that DFT began to relax": 8}, "other_forms": [{"form": "[TiF₂(OH)₂(H₂O)]", "spin": "singlet", "shape": "trigonal bipyramidal", "donors": {"F": 2, "OH": 2, "H₂O": 1}, "free_energy_above_it_with_no_outer_waters_kJ_per_mol": {"ωB97M-V": 6.6, "PBE0-D3(BJ)": 1.2, "r²SCAN-D4": 8.5, "LC-ωPBE-D3(BJ)": 1.0}}, {"form": "[TiOF₂(H₂O)₂]", "spin": "singlet", "shape": "square pyramidal", "donors": {"F": 2, "O": 1, "H₂O": 2}, "free_energy_above_it_with_no_outer_waters_kJ_per_mol": {"ωB97M-V": 17.2, "PBE0-D3(BJ)": 14.9, "r²SCAN-D4": 25.7, "LC-ωPBE-D3(BJ)": 8.1}}], "B3LYP-D4_harmonic_wavenumbers_cm⁻¹": "37 111 115 126 131 149 156 183 194 207 237 239 252 255 258 372 400 419 520 531 540 548 605 685 695 1566 1571 3752 3754 3787 3793 3831 3831", "B3LYP-D4_atoms_Å": "Ti 0.000 0.000 0.000; F -0.086 -1.580 0.974; F 0.632 0.993 -1.435; O 2.192 -0.637 -0.022; O -1.775 0.335 -0.170; O 0.381 1.158 1.345; O -0.148 -1.531 -1.678; H 2.663 -0.483 -0.857; H 2.349 -1.568 0.204; H -2.380 -0.074 -0.810; H 1.255 1.321 1.733; H 0.395 -1.348 -2.462; H 0.055 -2.445 -1.421", "its_clusters_with_outer_waters": [{"hydrogen_bonds_given_to_the_outer_waters": 6, "hydrogen_bonds_taken_from_them": 4, "ωB97M-V_charge_on_them_e": 0.28, "B3LYP-D4_bonds_to_the_centre_Å": {"F": [1.883, 1.911], "OH": [1.793, 1.815], "H₂O": [2.174, 2.395]}, "ωB97M-V_chemical_potential_less_that_with_no_outer_waters_kJ_per_mol": -2.0}], "the_first_cluster's_B3LYP-D4_atoms_Å": "Ti 0.000 0.000 0.000; F -0.377 -1.539 1.069; F 0.780 1.020 -1.377; O 2.127 -1.098 -0.104; O -1.684 0.612 -0.058; O 0.679 1.002 1.352; O -0.364 -1.373 -1.646; H 2.583 -1.015 -0.978; H 2.086 -2.072 0.072; H -2.464 0.053 -0.346; H 1.647 1.032 1.556; H 0.144 -1.213 -2.487; H -0.337 -2.351 -1.491; O 4.671 0.088 3.846; H 4.112 -0.465 4.416; H 5.477 -0.436 3.718; O 1.075 -0.973 -3.884; H 1.982 -0.981 -3.490; H 1.048 -1.733 -4.484; O -3.696 -1.036 -0.741; H -3.301 -1.888 -0.425; H -3.754 -1.126 -1.704; O 0.807 -3.220 2.828; H 0.356 -2.512 2.320; H 1.398 -2.756 3.439; O 4.675 1.465 -2.609; H 5.581 1.456 -2.267; H 4.132 1.898 -1.897; O 1.940 -3.781 0.381; H 1.658 -3.746 1.324; H 2.759 -4.330 0.341; O -0.242 -4.048 -1.197; H -0.078 -4.606 -1.971; H 0.585 -4.081 -0.648; O 3.430 -0.928 -2.510; H 3.955 -0.084 -2.578; H 4.063 -1.648 -2.652; O -2.425 -3.210 0.377; H -1.781 -2.607 0.803; H -1.853 -3.687 -0.259; O 3.398 0.757 1.485; H 3.861 0.490 2.313; H 3.158 -0.068 1.008; O 3.020 2.476 -0.706; H 3.271 2.008 0.118; H 2.189 2.032 -0.975; O 4.241 -5.296 0.246; H 4.974 -4.813 -0.167; H 4.140 -6.094 -0.298"}, {"species": "[TiF₂(OH)₂(H₂O)₂]⁻", "spin": "doublet", "spins_tried": ["doublet"], "ωB97M-V_⟨S²⟩": 0.751, "coordination_number": 6, "shape": "distorted octahedral", "opposite_each_other": ["F and F", "H₂O and OH", "H₂O and OH"], "bonds_to_the_centre": [{"donor": "F", "B3LYP-D4_lengths_Å": [1.915, 1.915], "ωB97M-V_bond_orders": [0.56, 0.56]}, {"donor": "OH", "B3LYP-D4_lengths_Å": [1.979, 1.979], "ωB97M-V_bond_orders": [0.64, 0.64]}, {"donor": "H₂O", "B3LYP-D4_lengths_Å": [2.349, 2.349], "ωB97M-V_bond_orders": [0.19, 0.19]}], "ωB97M-V_charges_e": {"Ti": 1.36, "F, on average": -0.66, "H₂O, on average": 0.1, "OH, on average": -0.62}, "ωB97M-V_spin_on_the_centre": 0.97, "most_positive_proton": {"on": "O", "ωB97M-V_charge_e": 0.424, "B3LYP-D4_bond_length_Å": 0.97}, "ωB97M-V_levels_eV": {"highest filled": -6.906, "lowest empty": 0.648}, "ωB97M-V_dipole_D": 15.29, "ωB97M-V_SMD_solvation_energy_kJ_per_mol": -401.9, "B3LYP-D4_zero_point_energy_kJ_per_mol": 200.5, "symmetry_number": 2, "searched": {"relaxations by the learned potential": 264, "constitutions ranked by DFT": 16, "forms that DFT began to relax": 12}, "other_forms": [{"form": "[TiF₂(OH)₂(H₂O)]⁻", "spin": "doublet", "shape": "trigonal bipyramidal", "donors": {"F": 2, "H₂O": 1, "OH": 2}, "free_energy_above_it_with_no_outer_waters_kJ_per_mol": {"ωB97M-V": -0.3, "PBE0-D3(BJ)": -6.4, "r²SCAN-D4": -0.4, "LC-ωPBE-D3(BJ)": -5.5}}], "B3LYP-D4_harmonic_wavenumbers_cm⁻¹": "87 95 100 111 121 135 166 167 191 203 209 215 278 300 332 342 358 460 461 466 476 519 527 643 651 1566 1567 3760 3763 3790 3791 3838 3839", "B3LYP-D4_atoms_Å": "Ti 0.000 0.000 0.000; F -0.354 -1.576 1.029; F -0.440 1.358 -1.275; O -0.897 -1.352 -1.699; O 0.761 1.144 1.424; O -2.150 0.541 0.775; O 1.817 -0.451 -0.643; H -1.451 -2.072 -1.356; H -1.471 -0.860 -2.306; H 0.103 1.569 1.994; H -2.645 -0.239 1.073; H -2.710 0.949 0.095; H 1.837 -1.035 -1.415", "its_clusters_with_outer_waters": [{"hydrogen_bonds_given_to_the_outer_waters": 5, "hydrogen_bonds_taken_from_them": 8, "ωB97M-V_charge_on_them_e": -0.31, "B3LYP-D4_bonds_to_the_centre_Å": {"F": [1.909, 1.95], "OH": [2.0, 2.0], "H₂O": [2.273, 2.358]}, "ωB97M-V_chemical_potential_less_that_with_no_outer_waters_kJ_per_mol": -35.1}], "the_first_cluster's_B3LYP-D4_atoms_Å": "Ti 0.000 0.000 0.000; F -0.251 -1.678 0.960; F -0.218 1.430 -1.246; O -0.727 -1.226 -1.879; O 0.478 1.126 1.582; O -2.185 0.331 0.533; O 1.917 -0.344 -0.455; H -1.095 -2.096 -1.615; H -1.472 -0.722 -2.301; H -0.313 1.422 2.057; H -2.765 -0.455 0.373; H -2.604 1.053 0.005; H 2.021 -0.748 -1.337; O 3.620 1.775 -0.375; H 3.148 2.408 0.205; H 3.001 0.999 -0.420; O -3.381 2.194 -1.078; H -4.332 2.302 -0.929; H -2.987 3.103 -0.973; O -2.256 4.642 -0.750; H -1.273 4.485 -0.764; H -2.447 4.972 0.141; O -1.637 -3.432 -0.452; H -1.060 -2.994 0.214; H -1.449 -4.381 -0.409; O -2.692 0.280 -2.986; H -3.511 -0.186 -3.210; H -2.962 0.983 -2.349; O 1.910 0.030 3.627; H 1.414 0.446 2.875; H 1.869 -0.926 3.419; O 0.372 4.015 -0.974; H 0.905 3.978 -0.148; H 0.189 3.064 -1.155; O 1.688 -1.458 -3.189; H 0.770 -1.442 -2.829; H 1.912 -2.398 -3.257; O 1.889 3.327 1.244; H 1.357 2.493 1.432; H 2.067 3.736 2.103; O -3.816 -1.833 0.042; H -4.285 -1.664 -0.790; H -3.152 -2.526 -0.177; O 1.709 -2.658 2.611; H 0.948 -2.381 2.059; H 2.487 -2.427 2.050; O 3.702 -1.720 0.935; H 3.038 -1.165 0.422; H 4.244 -1.078 1.417"}], "run_times": ["a search by a learned potential (OrbMol-v2, with a cheap continuum), with single points by B3LYP-D4 in C-PCM water in PySCF, 2 runs (3 to 16 atoms): 18 to 168 s each on 8 vCPUs (AMD EPYC).", "relaxation of the likeliest forms by B3LYP-D4 in C-PCM water, in PySCF, 4 runs (13 atoms): 128 to 691 s each on 8 vCPUs (AMD EPYC, Intel Xeon).", "a search by a learned potential (OrbMol-v2, with a cheap continuum), with single points and forces by B3LYP-D4 in C-PCM water in PySCF, 2 runs (13 to 16 atoms): 218 to 317 s each on 8 vCPUs (AMD EPYC).", "relaxation of the likeliest forms by B3LYP-D4 in C-PCM water, in PySCF (3 atoms): 17 s on 4 vCPUs (AMD EPYC).", "vibrations by B3LYP-D4 in C-PCM water, in PySCF, 5 runs (2 to 10 atoms): 5 to 304 s each on 4 vCPUs (AMD EPYC, Intel Xeon).", "def2-TZVPD single points in PySCF, in four functionals in SMD water, and in ωB97M-V also in C-PCM and a vacuum, 13 runs (2 to 13 atoms): 5 to 314 s each on 4 vCPUs (AMD EPYC, Intel Xeon).", "vibrations by B3LYP-D4 in C-PCM water, in PySCF, 2 runs (13 atoms): 174 to 183 s each on 16 vCPUs (AMD EPYC, Intel Xeon).", "a search for forms with more bound waters by a learned potential (OrbMol-v2, with a cheap continuum), with single points by B3LYP-D4 in C-PCM water in PySCF (16 atoms): 48 s on 8 vCPUs (AMD EPYC).", "a search of outer waters by a learned potential (OrbMol-v2, with a cheap continuum), 2 runs (49 atoms): 703 to 1,101 s each on 32 vCPUs (AMD EPYC).", "relaxation with outer waters by B3LYP-D4 in C-PCM water, in PySCF, 4 runs (49 atoms): 533 to 1,290 s each on 16 vCPUs (Intel Xeon).", "a search of outer waters by a learned potential (OrbMol-v2, with a cheap continuum), with a closed-shell stand-in for the centre, 2 runs (49 atoms): 1,093 to 1,398 s each on 32 vCPUs (AMD EPYC).", "vibrations with outer waters by B3LYP-D4 in C-PCM water, in PySCF, 5 runs (49 atoms): 1,443 to 1,617 s each on 32 vCPUs (AMD EPYC, Intel Xeon).", "def2-TZVPD single points in PySCF, in three functionals in SMD water, 2 runs (49 atoms): 1,186 to 1,332 s each on 16 vCPUs (AMD EPYC).", "a search by a learned potential (OrbMol-v2, with a cheap continuum and a closed-shell stand-in for the centre), with single points and forces by B3LYP-D4 in C-PCM water in PySCF (13 atoms): 175 s on 8 vCPUs (AMD EPYC).", "relaxation by B3LYP-D4 in C-PCM water, in PySCF (2 atoms): 17 s on 4 vCPUs (AMD EPYC)."]}